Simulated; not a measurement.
{"formula": "Sr2Pd3Bi", "space_group": "R-3m", "property": "Bader charges", "method": {"name": "r²SCAN, with Bader's analysis of the density", "program": "our DFT code", "known_error": "In our tests on over 100 crystals, our DFT code's and VASP's mean charges of an element differed by 0.01 e in the median, and by about 0.3 e at most, in perchlorates, where our DFT code's match a calculation with all the electrons."}, "notes": ["A Bader charge is not an oxidation state: in a salt it's usually smaller, and in an alloy it also counts how the atoms share the space.", "Our own script averages the atoms' charges, and gives any maximum of the density on a bond between two like atoms of a non-metal or metalloid to those atoms.", "Electrons between the atoms, as in an electride, count as an atom's unless the density has a maximum there.", "The values leave out spin–orbit coupling."], "structure": {"cell": {"a": 5.839, "c": 13.936}, "sites": [["Sr", "6c", 0, 0, 0.378], ["Pd", "9d", 0.5, 0, 0.5], ["Bi", "3a", 0, 0, 0]], "relaxed_in": "r²SCAN", "starting_structure": "a calculated one from the Alexandria database"}, "values": {"mean_charges_e": {"Sr": 1.33, "Pd": -0.76, "Bi": -0.39}, "mean_basin_volumes_Å3": {"Sr": 19.0, "Pd": 23.8, "Bi": 27.9}}, "ground_state": {"method": "r²SCAN", "program": "our DFT code", "energy_above_hull_meV_per_atom": 96, "magnetic_order": "none"}, "run_times": {"this_property": ["Our DFT code, r²SCAN single point with Bader charges (6 atoms, 9×9×9 k-mesh): 13 s on 4 vCPUs (AMD EPYC)."]}}